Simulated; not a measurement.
{"formula": "Sr2DyRuO6", "space_group": "P2_1/c", "property": "magnetic ordering temperature, exchange couplings and magnons", "method": {"name": "r²SCAN linear response, with a classical Monte Carlo", "program": "Our DFT code and UppASD 6.0.2", "known_error": "On insulators it came within a fifth of the measured ordering temperature for 10 of 16 in our first test, but within a quarter for only 3 of 11 in a second, where it gave 0.5 to 5 times the measured one."}, "notes": ["The spins are turned slightly, with all the electrons free to relax, and the energy is mapped on E = −Σ J e·e over pairs of unit vectors, so a positive J favours parallel spins.", "The response is on a k-mesh of 64 points, with 212 empty bands and a smearing of 0.05 eV.", "The model leaves out anisotropy, which can hold a collinear order against a small gain.", "The Curie–Weiss temperature is much rougher than an ordering temperature, and can have the wrong sign where couplings compete.", "A coupling's neighbours are the number of such pairs that an atom of its first site has, on average.", "With the same couplings, quantum spins S would have mean-field and Curie–Weiss temperatures (S + 1)/S times as large as these classical ones.", "An element's sites are numbered as they come in the structure.", "The remaining notes are on the crystal's structure and ground state.", "Dy is calculated as trivalent, with its 4f electrons held in the core, so their moment and levels are left out. Its PAW file is pslibrary's, regenerated with an added f projector that was set by agreement with VASP.", "r²SCAN can choose the wrong magnetic order, or give one to a crystal that really has none."], "caution": "Some of these results are doubtful; see the notes after them.", "structure": {"cell": {"a": 5.767, "b": 5.808, "c": 9.972, "beta": 124.99}, "sites": [["Sr", "4e", 0.2583, 0.0336, 0.7508], ["Dy", "2a", 0, 0, 0], ["Ru", "2d", 0.5, 0, 0.5], ["O", "4e", 0.1945, 0.0174, 0.2667], ["O", "4e", 0.2693, 0.6998, 0.0375], ["O", "4e", 0.3423, 0.2301, 0.0392]], "relaxed_in": "r²SCAN", "starting_structure": "a calculated one from the Materials Project"}, "values": {"neel_temperature_without_4f_moments_K": null, "mean_field_temperature_without_4f_moments_K": null, "curie_weiss_temperature_without_4f_moments_K": -203, "model_keeps_the_order": false, "magnon_bandwidth_meV": null, "mean_spins_with_what_they_induce_μB": {"Ru": 2.91}, "chief_couplings": [{"pair": "Ru–Ru", "distance_Å": 5.77, "neighbours": 6, "spins": "67% opposed", "J_meV": -4.36}, {"pair": "Ru–Ru", "distance_Å": 5.8, "neighbours": 2, "spins": "parallel", "J_meV": -5.98}, {"pair": "Ru–Ru", "distance_Å": 5.8, "neighbours": 4, "spins": "opposed", "J_meV": -3.64}, {"pair": "Ru–Ru", "distance_Å": 8.17, "neighbours": 2, "spins": "parallel", "J_meV": 0.12}]}, "measured": ["The measured magnetic order of its Dy atoms is antiferromagnetic, with both Dy and Ru ordered, at 3.5 K, by neutron diffraction, on a powder (Adroja et al., arXiv:1907.12423, 2019). The calculation holds the 4f electrons of Dy in the core, and so leaves out their moments. Where those moments order, they can change the other spins' order too, so the calculated order may be one that the real crystal has only when it is warmer.", "The measured Néel temperature of its Ru atoms is 39.5 K, the upper of two transitions, by heat capacity, on a polycrystal (Adroja et al., arXiv:1907.12423, 2019).", "A real order can be non-collinear, or repeat over a longer distance than any of the few arrangements that are calculated."], "ground_state": {"method": "r²SCAN", "program": "our DFT code", "energy_above_hull_meV_per_atom": 0, "magnetic_order_without_4f_moments": "antiferromagnetic"}, "notes_on_the_results": {"notes": ["These values belong to the calculated collinear order, which may well not be the real one, and another order would have others. With no atom moved, an order that alternates from cell to cell lies 0.6 meV per Ru lower than the order that the search found.", "In this calculation it is an insulator. The moments on O2 (0.11 μB) and O3 (0.10 μB) count as induced, and not as spins. The 4f spins of Dy are left out, since those electrons are held in the core. So these results are for the other spins alone. In the real crystal the 4f spins couple to those, which can change the order, its temperature and its magnons, most where the other spins' own couplings are weak.", "All of one atom's couplings add up to: Ru +12.1 meV. In such a sum each counts as positive where it favours this order. The model fades them out between 7 and 14 Å, and each sum is of the faded ones, though the chief couplings are given whole. In the model, parallel spins lie 32 meV per spin above this order, with the structure held.", "Cooled in UppASD, the model ends in another collinear order, 4.5 meV per spin below this order. That gain is 42.9% of the cooled state's energy. In that state the Ru–Ru pairs at 5.77 Å that are opposed in this order have a mean cosine of 0.00, and the Ru–Ru pairs at 5.80 Å that are parallel in this order have a mean cosine of −1.00.", "In a classical Monte Carlo (UppASD) the cooled state orders at 38 K, against 82 K in mean field. Since that state isn't the collinear order that was calculated, neither of its temperatures is given as a value. Couplings from small turns may not hold so far from the calculated order, so they suggest only that turning some spins would lower it.", "In our tests this response put near neighbours' couplings up to about 4 meV too far in favour of the order that it started from. With couplings as weak as these, that can decide whether the order is stable, and raise its temperature and its magnons' energies and speeds.", "The remaining notes are on the crystal's structure and ground state.", "Without a U, the gap in r²SCAN of a compound with moments on an open d shell can be several times too narrow.", "The ground state leaves out spin–orbit coupling, which is strong on Ru, and can change or remove the moments, and with them the order and any gap."]}, "run_times": {"this_property": ["Our DFT code, r²SCAN single point (20 atoms, 60 k-points, spin-polarised, light settings): 14 s on 16 vCPUs (AMD EPYC).", "Our DFT code, r²SCAN single point with exchange couplings (20 atoms, 64 k-points, spin-polarised): 2.7 min on 16 vCPUs (AMD EPYC).", "UppASD, classical Heisenberg Monte Carlo temperature scan with the model's ground state (2 spins and 78 couplings per cell, supercells of some thousands of spins): 31 s on 16 vCPUs (Intel Xeon).", "Together these used 55 vCPU-minutes."]}}